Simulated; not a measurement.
{"subject": "Diffusion of one Al adatom on Zr(0001)", "series": ["Adatoms on Zr(0001), in which the adatom changes", "Al adatoms on metals' close-packed faces, in which the substrate's metal changes"], "substrate": "The cell has Zr₆₄ and one adatom, in 12.74 × 12.74 Å at 60°, and is 22.8 Å high. It was cut from the hcp crystal (a = 3.185 Å in PBEsol, and r²SCAN+rVV10's c/a of 1.589), with close-packed rows along x, and its lowest 32 atoms are held. The clean slab was relaxed in each semilocal method, also from one random shake, which found nothing lower by over 0.02 eV. No other reconstruction was tried, whatever the real face does.", "method": {"PBEsol": "Plane-wave PAW in the DFT code, with a cutoff of 420 eV (the middle of a smooth one), 3 × 3 k-points centred on Γ, Gaussian smearing of 0.15 eV extrapolated to zero, and a dipole correction. Sites and saddles were run without spin, unless a test of each found a lower magnetic state. Each site and saddle is converged to 0.03 eV/Å on DFT's own forces, and each saddle's DFT curvature along its path is negative or nearly zero, unless a doubt says otherwise. Forces had an SCF tolerance of 1e-6 eV an atom, which is looser than the default. Each energy had the default, and the program's search for lower electronic states. In a magnetic slab that search keeps the order of the slab's moments.", "r²SCAN+rVV10": "Converged in the same way at its own lattice constant (+1.5%), with a cutoff of 450 eV. Its points began at PBEsol's, and it had no search of its own for other sites or paths.", "RPBE": "Converged in the same way at its own lattice constant (+2.4%), with a cutoff of 420 eV. Its points began at PBEsol's, and it had no search of its own for other sites or paths.", "search": "The learned potential PET-MAD-S v1.6.0 and then PET-OMAD-S v1.0.0, corrected to this case's 12 PBEsol points, proposed the structures. From 6 unlike places it found 1 site and traced 1 path between sites, and 6 exchanges with one surface atom, of which DFT followed the lowest if it came within about 0.6 eV of the hops. Every energy here is DFT's, but which sites a saddle joins, and the stability of each point in other directions, rest on that corrected potential. An exchange that DFT didn't follow can still end far below the adatom's lowest site.", "left_out": "The energies have no zero-point or thermal part, and no spin–orbit coupling. The cell is neutral, and the surface has no defects but those named."}, "known_errors": ["Against 87 measured barriers on flat faces, mostly of metals, r²SCAN+rVV10's median error is 26% (0.08 eV), more often too high than too low, which misses our mark of 20%. Between cases that share an adatom or a substrate and differ by over 0.1 eV, it has the right order in 169 of 186 pairs, with a mean error of 47% of the mean difference. The measurements have errors too, and those of different laboratories sometimes differ severalfold. On the 67 that all three have, the median errors are 25% in r²SCAN+rVV10, 26% in PBEsol and 19% in RPBE.", "Against 26 measured adsorption energies of metal atoms, nearly all on metals, r²SCAN+rVV10's median error is 26% (0.53 eV; always guessing the measured median gives 15%), and it binds too strongly in 21. That misses our mark of 10%.", "A harder search from other starts, begun on another potential, was made for 24 random cases of this sort. It changed none of 31 barriers by over 0.03 eV, and 2 more had a value in only one of the searches. Rearranged structures are only met by chance, and it met one over 0.1 eV below the usual search's lowest in 1 of those cases. In one its lowest site was 1.6 eV (20%) higher.", "In 15 random cases on flat metals, two more layers with a finer k-mesh and more vacuum changed barriers by a mean of 0.01 eV (2% of their mean size) and at most 0.03 eV, and adsorption energies by a mean of 0.04 eV (1% or less of their mean size) and at most 0.14 eV. In 1 case the larger cell gave no barrier. In one more the two cells' lowest sites were unlike structures, 2.8 eV apart.", "In 11 random cases on flat metals, a wider cell changed barriers by a mean of 0.01 eV (3% of their mean size) and at most 0.07 eV, and adsorption energies by a mean of 0.04 eV (1% of their mean size) and at most 0.11 eV. In one more the two cells' lowest sites were unlike structures, 1.1 eV apart."], "meanings": "An adsorption energy is from the clean slab and the free atom, and is negative where the atom binds. A barrier for hopping is the highest saddle on the lowest route that was found from the adatom's lowest site to a copy of it, less that site's energy. A structure counts as rearranged, and not as a site, if an atom of the slab has left its place, or if the adatom lies over 2 Å below where it would touch the slab from above (by covalent radii).", "doubts": ["Some of these results are doubtful; see the notes after them."], "energies_eV": {"barrier for hopping, in the easiest direction": {"PBEsol": 0.098, "r²SCAN+rVV10": 0.157, "RPBE": 0.135}, "adsorption energy": {"PBEsol": -3.747, "r²SCAN+rVV10": -3.715, "RPBE": -3.107}}, "agreement_between_methods": ["The barrier for hopping spans 0.059 eV among these 3 methods, or 45% of their mean size.", "The adsorption energy spans 0.640 eV among these 3 methods, or 18% of their mean size.", "They agree on the sign of each energy that more than one of them gives."], "rates_per_second": {"about": "At 25, 100, 250 and 400 °C, for crossing one copy of that saddle from the site that its barrier counts from, by transition-state theory with no tunnelling or recrossing. Every method takes PBEsol's prefactors, which treat the adatom alone, on a held slab, as a quantum harmonic oscillator. The prefactors haven't been checked against measurements, and an error of 0.1 eV in a barrier changes a rate 49-fold at 25 °C and 5.6-fold at 400 °C.", "hopping, in the easiest direction": {"prefactor": "4.0e12, 4.0e12, 4.0e12, 4.0e12 (from vibrations of 3.7, 4.0 and 7.4 THz at the site, and 3.7 and 7.4 THz across the saddle)", "note": "The barrier is under 3 kT from 250 °C in PBEsol and RPBE, and from 400 °C in r²SCAN+rVV10. The motion is then no longer by separate hops, and the rate is only a scale.", "PBEsol": "8.9e10, 1.9e11, 4.5e11, 7.3e11", "r²SCAN+rVV10": "8.9e9, 3.0e10, 1.2e11, 2.7e11", "RPBE": "2.1e10, 6.0e10, 2.0e11, 3.9e11", "fastest_over_slowest": "9.9, 6.3, 3.7, 2.8"}}, "routes_in_PBEsol": {"barrier for hopping, in the easiest direction": "Routes of this height span the whole plane. On the corrected potential one of them has 1 move, of 3.2 Å, and advances by (-3.2, 0.0) Å."}, "sites_and_saddles_in_PBEsol": {"lowest site": {"place": "an hcp hollow (above an atom of the second layer)", "nearest_neighbours_A": "1 Zr at 2.77, 1 Zr at 2.80, 1 Zr at 2.82", "height_over_the_clean_slab's_outermost_atom_A": 2.07, "most_displaced_atom_of_the_slab": "Zr, by 0.14 Å", "adatom's_Hirshfeld_moment_muB": 0.0, "change_in_the_work_function_eV": -0.02, "atoms_around_the_adatom_A": "Al 0.00 0.00 0.00; Zr 0.04 1.73 -2.17; Zr -1.53 -0.99 -2.13; Zr 1.60 -0.99 -2.10; Zr -3.13 1.74 -1.95; Zr 3.21 1.74 -1.95"}, "saddle of the hop": {"energy_over_the_lowest_site_eV": 0.098, "place": "0.5 Å from an fcc hollow (above no atom of the second layer)", "nearest_neighbours_A": "1 Zr at 2.69, 2 Zr at 2.89", "height_over_the_clean_slab's_outermost_atom_A": 1.99, "most_displaced_atom_of_the_slab": "Zr, by 0.32 Å", "adatom's_Hirshfeld_moment_muB": 0.0, "change_in_the_work_function_eV": -0.04, "adatom's_rough_share_of_the_motion_along_the_path": 0.73, "atoms_around_the_adatom_A": "Al 0.00 0.00 0.00; Zr 1.20 0.70 -2.31; Zr -0.44 -2.07 -1.97; Zr -2.02 0.66 -1.96; Zr 2.61 -2.02 -1.84; Zr -0.44 3.28 -1.84"}}, "clean_surface": {"work_function_eV": {"PBEsol": 4.28, "r²SCAN+rVV10": 4.06, "RPBE": 4.03}, "top_layer's_d_band_centre_from_the_Fermi_level_eV": {"PBEsol": {"Zr": 1.35}}, "largest_Hirshfeld_moment_of_an_atom_muB": {"PBEsol": 0.0, "r²SCAN+rVV10": 1.06, "RPBE": 0.62}}, "free_atom": {"moment_muB": {"PBEsol": 1.0, "r²SCAN+rVV10": 1.0, "RPBE": 1.0}}, "notes_on_the_results": {"doubts": ["For the lowest site, saddle of the hop and clean slab, the program warned in RPBE that it couldn't confirm the electronic state as the lowest.", "The clean slab is magnetic in r²SCAN+rVV10 (up to 1.06 μB on an atom) and RPBE (up to 0.62 μB on an atom), but not in PBEsol. That magnetism may be an error of the functional, which its values then carry."]}, "run_times": ["r²SCAN+rVV10 relaxation of a bulk metal in the DFT code (2 atoms): 15 s on 8 vCPUs (AMD EPYC).", "r²SCAN+rVV10 relaxation of a clean slab (64 atoms): 4,417 s on 16 vCPUs (AMD EPYC).", "PBEsol relaxation of a bulk metal in the DFT code (2 atoms): 10 s on 8 vCPUs (AMD EPYC).", "PBEsol relaxation of a clean slab, 2 runs (64 atoms): 70 to 541 s each on 16 vCPUs (AMD EPYC).", "search for sites and paths on the learned potential PET-MAD-S v1.6.0 (65 atoms): 307 s on 8 vCPUs (AMD EPYC).", "PBEsol single points that steer the search in the DFT code, 3 runs (65 atoms): 12 to 14 s each on one H100.", "search for sites and paths on the learned potential PET-OMAD-S v1.0.0, corrected to the DFT points so far, 3 runs (65 atoms): 104 to 514 s each on 8 vCPUs (AMD EPYC).", "PBEsol points that settle a minimum, and its search for lower states, in the DFT code (65 atoms): 34 s on one H100.", "PBEsol points that settle a saddle, and its search for lower states, in the DFT code (65 atoms): 36 s on one H100.", "PBEsol single point of a clean slab, with the search for lower states, in the DFT code (64 atoms): 431 s on 16 vCPUs (AMD EPYC).", "PBEsol states of a free atom in the DFT code (1 atoms): 65 s on 8 vCPUs (AMD EPYC).", "PBEsol single points for the adatom's vibrations in the DFT code, 2 runs (65 atoms): 19 s each on one H100.", "r²SCAN+rVV10 single point of a clean slab, with the search for lower states, in the DFT code (64 atoms): 990 s on 16 vCPUs (AMD EPYC).", "r²SCAN+rVV10 states of a free atom in the DFT code (1 atoms): 222 s on 8 vCPUs (AMD EPYC).", "r²SCAN+rVV10 points that settle a minimum, and its search for lower states, in the DFT code (65 atoms): 67 s on one H100.", "r²SCAN+rVV10 points that settle a saddle, and its search for lower states, in the DFT code (65 atoms): 72 s on one H100.", "RPBE relaxation of a bulk metal in the DFT code (2 atoms): 9 s on 8 vCPUs (AMD EPYC).", "RPBE relaxation of a clean slab, 2 runs (64 atoms): 153 to 916 s each on 16 vCPUs (Intel Xeon).", "RPBE single point of a clean slab, with the search for lower states, in the DFT code (64 atoms): 1,692 s on 16 vCPUs (Intel Xeon).", "RPBE states of a free atom in the DFT code (1 atoms): 41 s on 8 vCPUs (AMD EPYC).", "RPBE points that settle a minimum, and its search for lower states, in the DFT code (65 atoms): 48 s on one H100.", "RPBE points that settle a saddle, and its search for lower states, in the DFT code (65 atoms): 61 s on one H100."]}